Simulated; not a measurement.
{"formula": "HgCr2S4", "space_group": "Fd-3m", "property": "relaxed structure and ground state", "method": {"name": "PBE+D3", "program": "dft", "in_general": "The crystal is relaxed with density functional theory in a plane-wave PAW code, using PBE+D3, with spin. That is PBE, a GGA functional, with the D3(BJ) correction for dispersion forces. DFT starts from a learned potential's guess (PET-MAD or PET-OMat) where that lies near the starting structure, and from the starting structure too where the guess goes far. A few collinear magnetic orders are tried wherever a moment survives, and the relaxation keeps the starting symmetry unless such an order lowers it. All this is at 0 K, for perfectly ordered crystals, without zero-point energy, spin–orbit coupling or a Hubbard U.", "caveats": ["The ground state's runs didn't search the filling of the open d or f shell, so a state of lower energy, perhaps with a gap, may have been missed."]}, "caution": "Some of these results are doubtful; see the notes after them.", "structure": {"origin_choice": 2, "cell": {"a": 10.208}, "sites": [["Hg", "8a", 0.125, 0.125, 0.125], ["Cr", "16d", 0.5, 0.5, 0.5], ["S", "32e", 0.2663, 0.2663, 0.2663]], "relaxed_in": "PBE+D3", "starting_structure": "a calculated one from the Materials Project", "before_relaxation": {"space_group": "Fd-3m", "origin_choice": 2, "cell": {"a": 10.3}, "sites": [["Hg", "8a", 0.125, 0.125, 0.125], ["Cr", "16d", 0.5, 0.5, 0.5], ["S", "32e", 0.2659, 0.2659, 0.2659]]}}, "values": {"volume_Å3_per_atom": 18.99, "density_g_per_cm3": 5.41, "formation_energy_eV_per_atom": -0.677, "band_gap_eV": 0.0, "magnetic_order": "ferromagnetic", "net_spin_moment_μB_per_formula_unit": 6.0, "largest_atomic_spin_moment_μB": 2.67}, "notes_on_the_results": {"notes": ["Relaxed HgCr₂S₄: space group Fd-3m, 14 atoms in the primitive cell, 18.99 Å³ per atom, 5.41 g/cm³", "Neighbours: Hg has 4 S at 2.50 Å [HgS₄ tetrahedron]. Cr has 6 S at 2.40 Å [CrS₆ octahedron, angles 82 to 98°]. S has 3 Cr at 2.40 Å and 1 Hg at 2.50 Å. The shortest Cr–Cr distance is 3.61 Å.", "Formation energy: −0.677 eV per atom, from bcc Hg (space group Im-3m; PBE+D3 puts this form 10 meV per atom lower than α-Hg), antiferromagnetic bcc Cr (space group Im-3m) and orthorhombic S₈ (space group Fddd).", "D3's coefficients for Cr aren't steady in this crystal. As its lengths go from 85% to 102%, their change moves D3's energy by 113 meV per atom, by the program s-dftd3. In our tests of HSE06+D3, crystals in which it moved by over 8 meV per atom typically came out 2% larger in volume than in r²SCAN+rVV10, and others 3% smaller. So this cell and its energy may be false.", "Magnetism: undecided, since the lowest states are too close to rank with confidence. One has opposed spins and no net moment, and the results here are for another, which is ferromagnetic, with a net moment of 6.00 μB per formula unit (μ₀M = 0.526 T). The moments within atomic spheres, whose radii are about 0.4 of each atom's shortest bond and so grow with it, are Cr 2.67, S −0.04 μB.", "This is the lowest state found from seven collinear starts. On the structure relaxed from parallel spins, rougher runs with fewer k-points give the states these energies in meV per Cr, by the share of Cr–Cr pairs that are opposed: parallel, 0; 1/3 at 3.61 Å and 2/3 at 7.22 Å, +3.5; half at 3.61 Å and 2/3 at 7.22 Å, +16.4; 2/3 at 3.61 Å and 2/3 at 7.22 Å, +29. With each relaxed and with the full k-points, the best other state lies 2.0 meV per Cr higher. The gap depends on the order: in PBE+D3 and on the same k-points, the other state, with opposed spins and no net moment, has a gap of 0.71 eV. The list leaves out further states, from +31 up.", "Band gap (PBE+D3): none, as the valence and conduction bands overlap, by at least 0.26 eV. The density of states at the Fermi level, averaged over about 0.1 eV, is 0.03 per eV per atom. Its spin polarisation is 66%, in favour of the majority spin. It only just counts as a half-metal: the majority spin has a gap of 0.89 eV, with the Fermi level 0.11 eV above the gap's lower edge. But the average reaches an edge of that gap, so the polarisation isn't a half-metal's 100% in the other spin, and the crystal may only be near one."], "on_the_method": {"caveats": ["D3's coefficients for Cr aren't steady in this crystal. As its lengths go from 85% to 102%, their change moves D3's energy by 113 meV per atom, by the program s-dftd3. In our tests of HSE06+D3, crystals in which it moved by over 8 meV per atom typically came out 2% larger in volume than in r²SCAN+rVV10, and others 3% smaller. So this cell and its energy may be false.", "D3's coefficients change steeply with this crystal's size, which may have given it a false cell, energy, modulus or magnetic order."]}}, "run_times": {"this_calculation": ["PBE+D3 single point, 10 runs: from 7 s (14 atoms, 5×5×5 k-mesh, light settings) to 33 s (28 atoms, 64 k-points, spin-polarised, light settings) on 4 vCPUs (Intel Xeon), summing to 2.6 min.", "PBE+D3 single point, 2 runs (28 atoms, spin-polarised): 9 s (64 k-points, light settings) and 38 s (216 k-points) on 16 vCPUs (AMD EPYC).", "PBE+D3 relaxation, 2 runs (spin-polarised): 9 s (14 atoms, 5×5×5 k-mesh, 6 steps) and 19 s (28 atoms, 36 k-points, 5 steps) on 16 vCPUs.", "PBE+D3 single point with band energies, 2 runs (14 atoms, 432 k-points, spin-polarised): 9 s (bands at 47 k-points) and 13 s (bands at 109 k-points) on 16 vCPUs (AMD EPYC).", "PBE+D3 single point with band energies, 3 runs (14 atoms, 432 k-points, spin-polarised): from 15 s (bands at 9 k-points) to 20 s (bands at 12 k-points) on 4 vCPUs (Intel Xeon), summing to 54 s.", "s-dftd3, D3 dispersion energies at several volumes (14 atoms): 1 s on 4 vCPUs (AMD EPYC).", "Together these used 40 vCPU-minutes."]}}